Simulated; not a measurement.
{"formula": "Nd4RhBr5", "space_group": "C2/m", "property": "relaxed structure and formation energy", "method": {"name": "r²SCAN+rVV10", "program": "our DFT code"}, "notes": ["A learned potential took the relaxation's first steps, and DFT finished it. No distortion of lower symmetry was looked for, except any that an order of spins or orbitals brings, so the crystal may be unstable against one.", "The hull is built from a list of measured and predicted phases of these elements, in the same method. Most of those were relaxed by a learned potential and then loosely by DFT, which in a few left the potential's cell as it was.", "The states at the Fermi level are averaged over about 0.1 eV.", "A label such as Nd1 counts that element's sites, in the structure's order.", "The formation energy is relative to double hcp Nd, fcc Rh and solid Br₂.", "Our list of phases has no other structure of this formula, so none was compared.", "Nd is calculated as trivalent, with its 4f electrons held in the core, so their moment and levels are left out. Its PAW file is pslibrary's, regenerated with an added f projector that was set by agreement with VASP."], "structure": {"cell": {"a": 18.912, "b": 4.035, "c": 8.609, "beta": 105.44}, "sites": [["Nd", "4i", 0.1554, 0, 0.0946], ["Nd", "4i", 0.4984, 0, 0.7803], ["Rh", "2a", 0, 0, 0], ["Br", "2c", 0, 0, 0.5], ["Br", "4i", 0.3281, 0, 0.1625], ["Br", "4i", 0.3288, 0, 0.6424]], "relaxed_in": "r²SCAN+rVV10", "before_relaxation": {"source": "a calculated one from the Alexandria database", "space_group": "C2/m", "cell": {"a": 19.213, "b": 4.07, "c": 8.832, "beta": 104.27}, "sites": [["Nd", "4i", 0.1528, 0, 0.0898], ["Nd", "4i", 0.4995, 0, 0.7828], ["Rh", "2a", 0, 0, 0], ["Br", "2c", 0, 0, 0.5], ["Br", "4i", 0.3264, 0, 0.1561], ["Br", "4i", 0.3325, 0, 0.6546]]}}, "values": {"formation_energy_eV_per_atom": -1.661, "energy_above_hull_meV_per_atom": 23, "band_gap_eV": 0.0, "states_at_fermi_level_per_eV_per_atom": 0.44, "unenhanced_sommerfeld_coefficient_mJ_per_K2_per_mol_of_atoms": 1.04, "density_g_per_cm3": 5.66, "volume_Å3_per_atom": 31.66, "magnetic_order_without_4f_moments": "none", "dimensions_of_bonding": 3, "is_polar": false, "nearest_neighbours_Å": {"Nd–Rh": 2.76, "Nd–Br": 2.99}, "neighbours": {"Nd1": "1 Rh at 2.83 Å, 5 Br (2 at 2.99, 2 at 3.07 and 1 at 3.16 Å) and 6 Nd (2 at 3.92, 2 at 3.99 and 2 at 4.04 Å)", "Nd2": "2 Rh at 2.76 Å (94° apart), 4 Br (1 at 3.11, 2 at 3.15 and 1 at 3.19 Å) and 7 Nd at 3.77 to 4.04 Å", "Rh": "6 Nd (4 at 2.76 and 2 at 2.83 Å) [octahedron, angles 86 to 94°]", "Br1": "4 Nd at 3.15 Å", "Br2": "4 Nd (2 at 3.07, 1 at 3.16 and 1 at 3.19 Å)", "Br3": "3 Nd (2 at 2.99 and 1 at 3.11 Å)"}, "lowest_mixture_of_other_formulas": [{"formula": "Nd3RhBr3", "space_group": "I4_132", "share_of_atoms": 0.7, "formation_energy_eV_per_atom": -1.559, "structure_is_by_analogy": true}, {"formula": "NdBr2", "space_group": "P6_3/mmc", "share_of_atoms": 0.3, "formation_energy_eV_per_atom": -1.977, "structure_is_by_analogy": true}], "energy_above_that_mixture_meV_per_atom": 23}, "notes_on_the_results": {"notes": ["Through its 5 Br, Nd1 shares edges with 4 Nd, and corners with 5 Nd (Nd–Br–Nd 79 to 178°). Through its 4 Br, Nd2 shares an edge with 1 Nd, and corners with 9 Nd (Nd–Br–Nd 79 to 180°). That count leaves out Rh.", "Holding 4f in the core leaves false steps in formation energy from one lanthanide to the next. The energy above the hull mostly cancels these steps. A frozen 4f shell overstates the lanthanides' contraction. Nd is really divalent in salts such as its diiodide, but is held trivalent here. This crystal's salt-forming anions can't take three electrons from each Nd, so it may really hold Nd²⁺, with another gap, volume and energy, or lie above a mixture that does.", "No lower state came from starting with parallel or opposed spins."], "on_the_method": {"known_error": "On compounds with a large volume per atom in our tests, it missed measured formation enthalpies by 0.06 eV per atom and volumes by 1.7% on average. Its competing phases and elements may have used any of our builds. Put on one zero, their energies agreed within 0.13 meV per atom in nine of ten, but about one magnetic run in fifty ended in another state."}}, "run_times": {"relaxation_and_ground_state": ["The learned potential PET-OMat, first guess at the structure, which DFT may not use (10 atoms): 10 s on 4 vCPUs (AMD EPYC).", "Our DFT code, r²SCAN+rVV10 single point, 4 runs (10 atoms): from 11 s (80 k-points, light settings) to 22 s (36 k-points, spin-polarised) on 4 vCPUs (Intel Xeon), summing to 67 s.", "Our DFT code, r²SCAN+rVV10 single point, 13 runs: from 12 s (10 atoms, 80 k-points, spin-polarised, light settings) to 56 s (20 atoms, 40 k-points, spin-polarised, light settings) on 16 vCPUs, summing to 5.9 min.", "Our DFT code, r²SCAN+rVV10 relaxation (10 atoms, 135 k-points, 6 steps): 25 s on 16 vCPUs (Intel Xeon).", "Our DFT code, r²SCAN+rVV10 single point with band energies (10 atoms, 160 k-points, bands at 225 k-points): 16 s on 16 vCPUs (Intel Xeon).", "Together these used 1.9 vCPU-hours."]}}